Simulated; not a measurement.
{"formula": "CaGeSiO5", "space_group": "C2/c", "property": "point defect", "of": {"defect": "P on Si's site"}, "method": {"name": "r²SCAN supercell at one k-point, searched from several starting structures in PBEsol, corrected for its size, and set against HSE06's band edges", "program": "VASP 6.6.1, with our DFT code for the band edges and the permittivity, and pydefect 0.10.1 for the correction"}, "notes": ["Charges from +1 to −1 were calculated, in a supercell of 80 atoms whose images lie 9.6 Å apart. There, at one mean-value k-point, away from Γ, VASP relaxed eleven defect structures with PBEsol, and then, with r²SCAN, the best at each charge that the defect held. A relaxation stops, often at its first step in the second functional, once it is predicted to gain under 4 meV more in the first or 8 meV in the second, and that gain is counted. One that runs out of steps may have up to 50 meV left. The size correction (after Kumagai and Oba) uses a static permittivity of 9.5 to 11.9 by axis.", "The remaining notes are on the crystal's structure and ground state.", "The gap in r²SCAN is typically 20 to 30% too narrow, by our tests."], "caution": "Some of these results are doubtful; see the notes after them.", "structure": {"cell": {"a": 6.483, "b": 8.606, "c": 6.767, "beta": 113.52}, "sites": [["Ca", "4e", 0, 0.3326, 0.25], ["Ge", "4a", 0, 0, 0], ["Si", "4e", 0, 0.6843, 0.25], ["O", "4e", 0, 0.0714, 0.25], ["O", "8f", 0.1014, 0.2063, 0.6121], ["O", "8f", 0.1887, 0.433, 0.9148]], "relaxed_in": "r²SCAN", "starting_structure": "a calculated one from the Open Quantum Materials Database"}, "values": {"host_band_gap_eV": 5.72, "stable_charges": [1, 0], "further_charges_may_be_stable": true, "transition_levels": [{"charges": "+1/0", "above_valence_band_eV": null, "below_conduction_band_eV": null}], "formation_energy_with_fermi_level_at_valence_band_top_eV": {"+1": -2.72, "0": null, "-1": 8.68}, "formation_energy_with_fermi_level_in_mid_gap_eV": 0.14, "growth_for_these_energies": {"favours_the_defect": "most", "chemical_potentials_from_elements_at_0_K_eV": {"P": -2.46, "Si": -3.61}, "in_equilibrium_with": ["elemental Ge", "solid SiO₂ from the Materials Project", "solid GeO₂ from the Materials Project", "solid Ca₃(PO₄)₂ from the Materials Project"]}, "unpaired_electrons": {"+1": 0, "0": 1}}, "ground_state": {"method": "r²SCAN", "program": "our DFT code", "energy_above_hull_meV_per_atom": 0, "magnetic_order": "none"}, "notes_on_the_results": {"notes": ["Aligned by the mean electrostatic potential, HSE06's valence-band top lies 0.87 eV below r²SCAN's, and its conduction-band bottom 0.32 eV above r²SCAN's, whose gap is 4.53 eV with the supercell's settings. Unless it is said below, a deep level stays put while those edges move, so its depth changes by that edge's shift.", "It isn't known whether the defect can turn negative.", "At a charge of +1, it has 4 O at 1.54 Å, where Si had 4 O at 1.64 Å. At a charge of 0 the defect has the localised electron. 40% of its orbital is on one Ge, with 33% in all on four O nearby. The Ge's 6 bonds to O, of 1.80 to 2.05 Å, lengthen by between 0.06 and 0.25 Å.", "The following capture's numbers are only for information, and aren't settled, since the energy of one of its two charges isn't. At a charge of 0 the defect can capture a hole from the valence-band top, which frees 4.87 eV. The atoms then move, by 2.6 amu^½ Å in mass-weighted distance, and give 1.64 eV to phonons, so the emission peaks at 3.24 eV. Of that relaxation, 0.39 eV is the correction for the cell's size, mostly for the ions' polarisation beyond it. The motion and its forces are only those within the cell. By the forces that set off that motion, the phonons' mean energy is 78 meV, and so the Huang–Rhys factor is 21. That makes the band 0.84 eV wide at half its height in the cold, and 0.88 eV at 300 K. The two states' parabolas cross 1.6 eV up, which is the classical barrier to capture without light. Any error in HSE06's gap passes into these energies.", "At a charge of 0 the electron is loosely trapped. In our tests such ones came out up to 1.1 eV deeper than in HSE06, so that charge's energy and levels aren't settled.", "These numbers aren't settled, and are only for information. With the Fermi level at the valence-band top, the formation energy came out at 2.15 eV at a charge of 0. A localised carrier's energy is from an orbital of the distorted cell without it, and moves with its band edge from r²SCAN to HSE06. Counted from the valence-band top, the runs put the level (+1/0) at 4.87 eV.", "O₂ is taken as no richer than at 1000 K and 1 bar, and all else is at 0 K. With the Fermi level less than 2.72 eV above the valence-band top its energy is below zero, so it would form until it had pushed the Fermi level back.", "Only the nearest neighbours are listed, so longer bonds may be left out. HSE06 often makes so wide a gap too narrow, by a few tenths of an eV or, in the widest, by over 2 eV, so levels may lie further from one edge or both than is given, and one just inside the true gap may be missed. The edges' error also passes into the formation energies of charged states, and of those with a shallow or localised carrier."], "on_the_method": {"known_error": "Twenty donors' levels were 0.15 eV from measured ones on average, but the seven deeper than 0.1 eV were 0.4 off and the worst 1.4; formation energies were 0.5 eV off for Schottky and Frenkel pairs, nearly all in halides, and a like calculation of neutral oxygen vacancies was 0.8 eV off."}}, "run_times": {"this_property": ["Our DFT code, r²SCAN single point (16 atoms, 63 k-points): 8 s on 4 vCPUs (AMD EPYC).", "Our DFT code, HSE06 single point with band energies (16 atoms, 30 k-points, bands at 1 k-point): 46 s on 16 vCPUs (AMD EPYC).", "Our DFT code, r²SCAN single point with band energies (16 atoms, 135 k-points, bands at 4 k-points): 15 s on 4 vCPUs (AMD EPYC).", "Our DFT code, r²SCAN DFPT Γ-point phonons, permittivity and Born charges with their ground state (16 atoms, 63 k-points, further k-points of its own for the field's response): 18 s on 16 vCPUs (AMD EPYC).", "pydefect, finite-size charge corrections, 15 runs: 2 to 3 s each on 4 vCPUs, summing to 33 s.", "Its runs, timed or not, include those on the perfect crystal, and any on an element, but not those behind its hull of competing phases."]}}